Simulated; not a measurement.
{"formula": "HfNbBi", "space_group": "C2/m", "property": "relaxed structure and formation energy", "method": {"name": "r²SCAN", "program": "dft", "known_error": "On compounds other than oxides and halides in our tests, it missed measured formation enthalpies by 0.06 eV per atom and volumes by 1.6% on average. Its competing phases and elements may have used any of our builds. Put on one zero, their energies agreed within 0.13 meV per atom in nine of ten, but about one magnetic run in fifty ended in another state."}, "notes": ["A learned potential took the relaxation's first steps, and DFT finished it. No distortion of lower symmetry was looked for, except any that an order of spins or orbitals brings, so the crystal may be unstable against one.", "The values with spin–orbit coupling rest on a further run, with no atom moved. All the others leave it out. In our tests on four compounds of Pb, formation energies lay 0.12 eV per atom below measured enthalpies on average without the coupling, and 0.03 below with it.", "The hull is built from a list of measured and predicted phases of these elements, in the same method. Most of those were relaxed by a learned potential and then loosely by DFT, which in a few left the potential's cell as it was.", "In our tests the cohesive energies of 22 transition metals missed by 0.4 eV per atom on average, and a compound carries its elements' errors in proportion.", "Without spin–orbit coupling, which lowers free atoms of Tl, Pb, Bi and Po, the cohesive energy is too high.", "The states at the Fermi level are averaged over about 0.1 eV.", "The formation energy is relative to hcp Hf, bcc Nb and rhombohedral Bi."], "values": {"formation_energy_eV_per_atom": -0.102, "energy_above_hull_meV_per_atom": 64, "cohesive_energy_eV_per_atom": 5.13, "band_gap_eV": 0.0, "states_at_fermi_level_per_eV_per_atom": 0.7, "unenhanced_sommerfeld_coefficient_mJ_per_K2_per_mol_of_atoms": 1.65, "density_g_per_cm3": 11.28, "volume_Å3_per_atom": 23.58, "magnetic_order": "none", "formation_energy_with_spin_orbit_eV_per_atom": -0.078, "band_gap_with_spin_orbit_eV": 0.0, "states_at_fermi_level_with_spin_orbit_per_eV_per_atom": 0.7, "dimensions_of_bonding": 3, "is_polar": false, "nearest_neighbours_Å": {"Nb–Nb": 2.89, "Nb–Bi": 2.93, "Hf–Nb": 2.95}, "neighbours": {"Hf": "5 Nb (4 at 2.95 and 1 at 3.59 Å), 4 Bi (1 at 3.12, 2 at 3.17 and 1 at 3.19 Å) and 3 Hf (1 at 3.19 and 2 at 3.63 Å)", "Nb": "3 Nb (2 at 2.89 and 1 at 3.39 Å), 3 Bi (2 at 2.93 and 1 at 3.09 Å) and 5 Hf (4 at 2.95 and 1 at 3.59 Å)", "Bi": "3 Nb (2 at 2.93 and 1 at 3.09 Å) and 4 Hf (1 at 3.12, 2 at 3.17 and 1 at 3.19 Å)"}, "shortest_distances_of_other_pairs_Å": {"Bi–Bi": 3.57}, "lowest_mixture_of_other_formulas": [{"formula": "HfBi", "space_group": "Cmcm", "share_of_atoms": 0.667, "formation_energy_eV_per_atom": -0.25, "structure_is_from": "the Materials Project"}, {"formula": "Nb", "share_of_atoms": 0.333}], "energy_above_that_mixture_meV_per_atom": 64}, "structure": {"cell": {"a": 10.818, "b": 3.628, "c": 7.616, "beta": 108.8}, "sites": [["Hf", "4i", 0.0825, 0, 0.2153], ["Nb", "4i", 0.3599, 0, 0.054], ["Bi", "4i", 0.1634, 0, 0.6562]], "relaxed_in": "r²SCAN", "before_relaxation": {"source": "a calculated one from the Alexandria database", "space_group": "C2/m", "cell": {"a": 10.897, "b": 3.609, "c": 7.664, "beta": 108.79}, "sites": [["Hf", "4i", 0.0811, 0, 0.2127], ["Nb", "4i", 0.3596, 0, 0.0537], ["Bi", "4i", 0.1626, 0, 0.6523]]}}, "notes_on_the_results": {"notes": ["Another structure of this formula, one built by analogy with a form of HfNbP, in space group Pnma, lies 13 meV per atom above the crystal.", "No lower state came from starting with parallel or opposed spins."]}, "run_times": {"relaxation_and_ground_state": ["The learned potential PET-MAD, first guess at the structure, which DFT may not use (6 atoms): 10 s on 4 vCPUs (Intel Xeon).", "r²SCAN single point, 8 runs (6 atoms): from 15 s (240 k-points, light settings) to 62 s (240 k-points, spin-polarised, light settings) on 4 vCPUs (Intel Xeon), summing to 4.7 min.", "r²SCAN single point, 5 runs: from 9 s to 24 s (both of those: 12 atoms, 120 k-points, spin-polarised, light settings) on 16 vCPUs, summing to 84 s.", "r²SCAN relaxation, 2 runs (6 atoms): 11 s (768 k-points, 5 steps) and 20 s (288 k-points, 6 steps) on 16 vCPUs.", "r²SCAN single point with band energies (6 atoms, 375 k-points, bands at 451 k-points): 22 s on 16 vCPUs (Intel Xeon).", "r²SCAN single point with density of states (6 atoms, 144 k-points, 1,152-point k-mesh for the density of states): 8 s on 16 vCPUs (Intel Xeon).", "r²SCAN+SOC single point with density of states (6 atoms, 144 k-points, 1,152-point k-mesh for the density of states): 58 s on 16 vCPUs (Intel Xeon).", "Together these used 73 vCPU-minutes."]}}